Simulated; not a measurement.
{"formula": "KNa2ZnF6", "space_group": "P2_1/c", "property": "plasma frequency and Fermi velocity", "method": {"name": "r²SCAN", "program": "The DFT code and BoltzTraP2 26.3.1", "known_error": "In our tests on 28 metals, its plasma frequencies missed the measured ones by 13% in the median and were mostly too high, most of all in the magnets Fe and FeSn, at 1.7 and 2.6 times the measured."}, "notes": ["BoltzTraP2 interpolated the bands from 572 irreducible k-points. The sums over the Fermi surface are at 300 K, without spin–orbit coupling. The plasma frequency is Drude's, unscreened. All electrons are taken to have one mean free path λ, which isn't calculated. Correlations that make electrons heavier are left out.", "These are the figures of the magnetic order that is given, and can change much with that order.", "The remaining notes are on the crystal's structure and ground state.", "Without a U, r²SCAN can turn an insulating oxide or halide with moments into a metal.", "r²SCAN can give a metal moments that are too large, or that the real one lacks, and can choose the wrong order."], "caution": "The crystal's structure or ground state is in some doubt; see the notes after the results.", "values": {"plasma_frequency_eV": 0.24, "rms_fermi_velocity_1e5_m_per_s": 0.33, "resistivity_times_mean_free_path_1e-16_ohm_m2": 302, "lowest_plasma_frequency_eV": 0.21, "highest_plasma_frequency_eV": 0.27, "resistivity_times_mean_free_path_along_best_axis_1e-16_ohm_m2": 270, "resistivity_times_mean_free_path_along_worst_axis_1e-16_ohm_m2": 334, "spin_polarisation_of_current_percent": -100}, "structure": {"cell": {"a": 5.543, "b": 6.114, "c": 9.725, "beta": 122.67}, "sites": [["K", "2a", 0, 0, 0], ["Na", "4e", 0.2051, 0.0309, 0.7194], ["Zn", "2d", 0.5, 0, 0.5], ["F", "4e", 0.1963, 0.1471, 0.4848], ["F", "4e", 0.2094, 0.74, 0.8626], ["F", "4e", 0.4432, 0.1413, 0.3068]], "relaxed_in": "r²SCAN", "starting_structure": "a calculated one from the Alexandria database"}, "ground_state": {"method": "r²SCAN", "program": "dft", "energy_above_hull_meV_per_atom": 44, "magnetic_order": "ferromagnetic", "kind_of_order_is_decided_in_this_method": false}, "notes_on_the_results": {"notes": ["The plasma frequency is 0.27 eV along b, 0.25 at 9° from a and 0.21 at 9° from the normal to the ab plane, with a root mean square of 0.24.", "The resistivity times λ is 270 × 10⁻¹⁶ Ω m² along b, 310 at 10° from a and 334 at 10° from the normal to the ab plane, with a harmonic mean of 302.", "The mean plasma frequency is 0.00 eV for the majority spin and 0.24 eV for the minority spin, which add in squares. In these sums the two spins have 0.00 and 0.30 states per eV and atom. With one relaxation time, the current's spin polarisation is 100%, in favour of the minority spin.", "The remaining notes are on the crystal's structure and ground state.", "The magnetic order is undecided, since the lowest states are too close to rank with confidence."]}, "run_times": {"this_property": ["r²SCAN single point with band energies, 6 runs (20 atoms, 320 k-points, spin-polarised): from 61 s (bands at 320 k-points) to 93 s (bands at 286 k-points) on 16 vCPUs (Intel Xeon), summing to 7.9 min.", "BoltzTraP2, band interpolation and Boltzmann transport, 3 runs (20 atoms, 6 bands): from 4 s (88 irreducible k-points) to 5 s (572 irreducible k-points) on 4 vCPUs (Intel Xeon), summing to 13 s.", "Together these used 2.1 vCPU-hours."]}}